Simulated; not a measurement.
{"formula": "Zr4Ni2H9", "space_group": "P-1", "property": "orbital make-up of the electronic states", "method": {"name": "r²SCAN, with Löwdin's projections of the states", "program": "our DFT code", "known_error": "In our tests on 61 crystals, our DFT code and VASP agreed within 0.05 eV on a centre and 1 point on a share nine times in ten, but another choice of orbitals often changes a share by 10 to 60% of itself, and typically moves a centre by 0.1 eV, or by 0.3 for an early metal's d and 0.7 for a metal's p."}, "notes": ["Our DFT code projects the states on free atoms' orbitals, made orthogonal by Löwdin's method, and our own script averages over energy, so counts and shares are approximate.", "A shell's centre is the mean energy of the middle 80% of its filled states, over all its element's atoms, and its marks are the means around their 10% and 90% points. Its count includes its share of the bonds, so a formally empty shell has one too.", "Energies are from the Fermi level, and states are counted down to −12 eV, or −17 for Zr 4d. A shell may have gaps between its marks, so its centre is a mean and needn't be a level. Weight in a distant band can pull a mark far out, and the centre too.", "Densities of states are of both spins, and are converged to about 5%, except beside narrow peaks and in dips. Those at the Fermi level are averaged over about 0.1 eV, so beside a steep edge they take in its tail.", "The rest of the states lies in shells that aren't named, such as most elements' outer s, or in no orbital, as between the atoms. Most metals' empty p shells aren't projected on, so their neighbours' counts and shares take in part of that weight.", "The remaining notes are on the crystal's structure and ground state.", "A measured crystal that otherwise matches it is reported with a distortion to a lower symmetry, which the calculated one lacks."], "values": {"filled_shells": {"Zr 4d": {"electrons_per_atom": 3.1, "centre_eV": -3.26, "lower_mark_eV": -7.1, "upper_mark_eV": -0.6}, "Ni 3d": {"electrons_per_atom": 8.8, "centre_eV": -2.05, "lower_mark_eV": -3.7, "upper_mark_eV": -1.0}, "H 1s": {"electrons_per_atom": 1.1, "centre_eV": -6.46, "lower_mark_eV": -8.6, "upper_mark_eV": -3.7}}, "states_at_the_fermi_level_per_eV_per_atom": 0.3, "mean_states_per_eV_per_atom_in_ranges_from_the_fermi_level": {"−1.5 to 0 eV": 0.43, "−0.3 to 0 eV": 0.26, "0 to 0.3 eV": 0.32, "0 to 1.5 eV": 0.29}, "shares_at_the_fermi_level_percent": {"Zr 4d": 62, "Ni 3d": 30, "H 1s": 3, "the rest": 5}, "states_at_the_fermi_level_per_eV_per_atom_of_its_element": {"Zr 4d": 0.69, "Ni 3d": 0.67, "H 1s": 0.013}}, "structure": {"cell": {"a": 5.576, "b": 5.587, "c": 8.828, "alpha": 81.97, "beta": 97.67, "gamma": 105.13}, "sites": [["Zr", "2i", 0.1654, 0.5043, 0.1605], ["Zr", "2i", 0.2494, 0.0757, 0.9211], ["Zr", "2i", 0.2488, 0.3966, 0.5789], ["Zr", "2i", 0.3214, 0.9838, 0.3338], ["Ni", "2i", 0.1527, 0.8487, 0.6528], ["Ni", "2i", 0.374, 0.6244, 0.8743], ["H", "2i", 0.0013, 0.2484, 0.9988], ["H", "2i", 0.005, 0.2422, 0.7497], ["H", "2i", 0.1202, 0.709, 0.4998], ["H", "2i", 0.1448, 0.249, 0.3556], ["H", "2i", 0.338, 0.2297, 0.1377], ["H", "2i", 0.3458, 0.0664, 0.5589], ["H", "2i", 0.3722, 0.6163, 0.3768], ["H", "2i", 0.3778, 0.8723, 0.1221], ["H", "2i", 0.4197, 0.4012, 0.7978]], "relaxed_in": "r²SCAN", "starting_structure": "a measured one, of the deuterated compound, from the Crystallography Open Database"}, "ground_state": {"method": "r²SCAN", "program": "our DFT code", "energy_above_hull_meV_per_atom": 48, "magnetic_order": "none"}, "notes_on_the_results": {"notes": ["Within 1.5 eV of the Fermi level the density of states, per eV and atom and averaged over about 0.1 eV, is highest (0.82) at −1.30 eV. It stays above half of that from −2.93 to −0.78 eV, which reaches beyond those 1.5 eV. Within 1.5 eV of the Fermi level it is lowest (0.20) at +0.80 eV.", "The remaining notes are on the crystal's structure and ground state.", "The crystal's relaxation began in space group P-1 with 60 atoms in the primitive cell, and ended within 0.03 Å of a smaller cell in that group."]}, "run_times": {"this_property": ["Our DFT code, r²SCAN single point with density of states (30 atoms, 196 k-points, 1,152-point k-mesh for the density of states): 1.8 min on 16 vCPUs (AMD EPYC)."]}}